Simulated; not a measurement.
{"formula": "Cs2OsO2Br4", "space_group": "I4/mmm", "property": "refractive index and optical absorption", "method": {"name": "r²SCAN+rVV10 by independent particles, moved to HSE06's gap, without excitons, local fields, phonons or spin–orbit coupling", "program": "dft", "known_error": "In our tests on 54 crystals with direct gaps over 1.2 eV, it missed the refractive index measured below the gap by 3% on average, while Abbe numbers were about a quarter too high, and absorption near the edge was often only half the measured."}, "notes": ["If p, d or f levels of Os form a band edge, spin–orbit coupling mixes them, which can brighten a weak or forbidden transition, though not one that parity forbids, and can shrink the spread between polarisations.", "If this gap lies between the filled and the empty d levels of Os, excitations within that shell can absorb light far below it.", "The onsets share the error of HSE06's gap. In our tests on 13 compounds of Ru, Rh or Os without moments, to which it gave under 2.3 eV, HSE06's gap was always wider than the measured one, by 0.35 eV on average.", "Coordinates of k are in the reciprocal axes of the conventional cell.", "The remaining notes are on the crystal's structure and ground state.", "The gap in r²SCAN+rVV10 is typically 20 to 30% too narrow, by our tests."], "values": {"refractive_index_at_long_wavelengths": 1.94, "electronic_permittivity": 3.76, "refractive_index_at_589_nm": 2.02, "refractive_index_at_589_nm_by_polarisation": {"across c": 1.99, "along c": 2.08}, "birefringence_at_long_wavelengths": 0.077, "birefringence_at_589_nm": 0.087, "abbe_number": 15, "onset_of_direct_absorption_at_1_per_μm_eV": 3.81, "onset_above_band_gap_eV": 1.0, "onset_of_direct_absorption_at_10_per_μm_eV": 4.1, "direct_absorption_at_589_nm_per_μm": 0, "efficiency_of_an_ideal_solar_cell_0.5_μm_thick_by_direct_absorption_percent": 1.3}, "structure": {"cell": {"a": 7.44, "c": 10.169}, "sites": [["Cs", "4d", 0, 0.5, 0.25], ["Os", "2a", 0, 0, 0], ["O", "4e", 0, 0, 0.1705], ["Br", "8h", 0.2433, 0.2433, 0]], "relaxed_in": "r²SCAN+rVV10", "starting_structure": "a calculated one, made by putting other elements into a structure from the Materials Project or the Crystallography Open Database and relaxing it with the learned potential PET-OMat"}, "ground_state": {"method": "r²SCAN+rVV10", "program": "dft", "energy_above_hull_meV_per_atom": 33, "magnetic_order": "none"}, "notes_on_the_results": {"notes": ["Every transition is moved up by 0.97 eV, which makes the least direct gap 2.81 eV, as in HSE06. That is also its band gap.", "The transition across r²SCAN+rVV10's least direct gap, at the zone-boundary point k = (0.5, 0.5, 0), is forbidden or nearly so: its Kane energy 2|p|²/m is under 0.01 eV. The first transition at that point whose mean Kane energy is 1 eV or more lies 1.45 eV higher.", "Direct absorption that is under 1 per μm, but can still matter in a thick piece, begins at the least direct gap of 2.81 eV.", "Some polarisation reaches 1 per μm at 3.80 eV, and at 3.95 eV all of them do, a spread of 0.15 eV. By axis, it is first reached at 3.95 eV across c and 3.80 eV along c.", "Up to 10 eV, the mean ε₂, smoothed by 0.1 eV, has peaks of 6.2 at 4.5 eV, 5.9 at 6.4 eV and 3.6 at 8.9 eV.", "Sunlight (AM1.5G) offers 3.0 mA/cm² above the band gap of 2.81 eV, of which a film 500 nm thick on a mirror, with no reflection at its front, absorbs 0.6. With only the radiative loss of a perfect absorber with that gap, a film's efficiency would be 1.3%."]}, "run_times": {"this_property": ["HSE06 single point with band energies (9 atoms, 45 k-points, bands at 4 k-points): 13 s on 16 vCPUs (Intel Xeon).", "r²SCAN+rVV10 single point with independent-particle optics (9 atoms, 75 k-points, 92 bands, k·p interpolation between the k-points): 44 s on 4 vCPUs (Intel Xeon).", "r²SCAN+rVV10 single point with independent-particle optics (9 atoms, 75 k-points, 1 k-point for the optics, 23 empty bands): 24 s on 4 vCPUs (Intel Xeon).", "Together these used 8.0 vCPU-minutes."]}}